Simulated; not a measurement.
{"formula": "GaAl3O6", "space_group": "R-3", "property": "point defect", "of": {"defect": "interstitial O"}, "method": {"name": "r²SCAN supercell at one k-point, searched from several starting structures in PBEsol, corrected for its size, and set against HSE06's band edges", "program": "VASP 6.6.1, with our DFT code for the band edges and the permittivity, and pydefect 0.10.1 for the correction", "known_error": "This sort of defect wasn't checked systematically, but donors' levels deeper than 0.1 eV were 0.4 eV from measured ones on average, and anion vacancies' 0.6 eV; formation energies were 0.5 eV off for Schottky and Frenkel pairs, nearly all in halides, and a like calculation of neutral oxygen vacancies was 0.8 eV off."}, "notes": ["Charges from +2 to −2 were calculated, in a supercell of 80 atoms whose images lie 9.6 Å apart. There, at one mean-value k-point, away from Γ, VASP relaxed 18 defect structures with PBEsol, and then, with r²SCAN, the best at each charge that the defect held. A relaxation stops, often at its first step in the second functional, once it is predicted to gain under 4 meV more in the first or 8 meV in the second, and that gain is counted. One that runs out of steps may have up to 50 meV left. The size correction (after Kumagai and Oba) uses a static permittivity of 10.0 to 12.8 by axis.", "The remaining notes are on the crystal's structure and ground state.", "The gap in r²SCAN is typically 20 to 30% too narrow, by our tests."], "caution": "Some of these results are doubtful; see the notes after them.", "values": {"host_band_gap_eV": 6.88, "stable_charges": [2, 1, 0, -2], "further_charges_may_be_stable": true, "transition_levels": [{"charges": "+2/+1", "above_valence_band_eV": 0.42, "below_conduction_band_eV": 6.46}, {"charges": "+1/0", "above_valence_band_eV": 1.69, "below_conduction_band_eV": 5.19}, {"charges": "0/-2", "above_valence_band_eV": 3.89, "below_conduction_band_eV": 2.99}], "formation_energy_with_fermi_level_at_valence_band_top_eV": {"+2": 2.81, "+1": 3.23, "0": 4.92, "-1": 8.91, "-2": 12.71}, "formation_energy_with_fermi_level_in_mid_gap_eV": 4.92, "growth_for_these_energies": {"favours_the_defect": "most", "chemical_potentials_from_elements_at_0_K_eV": {"O": -1.1}, "in_equilibrium_with": ["the phases into which the crystal would decompose, in its place", "O₂ gas at 1000 K and 1 bar"]}, "opposite_growth": {"chemical_potentials_from_elements_at_0_K_eV": {"O": -3.36}, "in_equilibrium_with": ["the phases into which the crystal would decompose, in its place", "solid Al₂O₃ from the Materials Project", "solid GaO from our own calculations"], "adds_to_formation_energy_eV": 2.26}, "unpaired_electrons": {"+2": 0, "+1": 1, "0": 0, "-2": 0}, "capture_of_a_carrier": {"charge_before": -2, "captures": "hole", "zero_phonon_line_eV": 3.8, "relaxation_energy_eV": 1.83, "mean_phonon_energy_meV": 50, "huang_rhys_factor": 36.6, "classical_barrier_to_nonradiative_capture_eV": 0.53, "emission_peak_if_radiative_eV": 1.97, "emission_width_at_300_K_eV": 0.83}}, "structure": {"cell": {"a": 4.816, "c": 26.233}, "sites": [["Ga", "6c", 0, 0, 0.0722], ["Al", "6c", 0, 0, 0.1751], ["Al", "6c", 0, 0, 0.3246], ["Al", "6c", 0, 0, 0.4272], ["O", "18f", 0.0011, 0.3114, 0.1259], ["O", "18f", 0.0115, 0.7051, 0.3746]], "relaxed_in": "r²SCAN", "starting_structure": "an ordered model of a disordered alloy, made by putting other elements into a structure from the Materials Project or the Crystallography Open Database and relaxing it with the learned potential PET-OMat"}, "ground_state": {"method": "r²SCAN", "program": "our DFT code", "energy_above_hull_meV_per_atom": 13, "magnetic_order": "none"}, "notes_on_the_results": {"notes": ["Aligned by the mean electrostatic potential, HSE06's valence-band top lies 0.87 eV below r²SCAN's, and its conduction-band bottom 0.18 eV above r²SCAN's, whose gap is 5.83 eV with the supercell's settings. Unless it is said below, a deep level stays put while those edges move, so its depth changes by that edge's shift.", "The level (0/−2) takes more than one electron at once, but there the charge −1 lies 0.10 eV higher, so near that a negative U isn't shown.", "At a charge of −2, it has 3 Al at 1.86 to 2.02 Å, 1 Ga at 2.00 Å and 2 O at 2.19 Å, and one O atom has moved 1.2 Å away from it. At a charge of 0, it has 1 O at 1.48 Å, and one O atom has moved 0.7 Å away from it. At a charge of +1, with one unpaired electron and 68% of the atoms' spin on two O, it has 1 O at 1.40 Å. At a charge of +2, it has 1 O at 1.37 Å.", "These energies put the crystal 13 meV per atom above its competing phases of other formulas, which is within the functional's error, so it is taken as level with them, which narrows the chemical potentials' range or fixes them. From its element at 0 K, whatever else that would form, it costs 1.10 eV less.", "At a charge of −2 the defect can capture a hole from the valence-band top, which frees 3.80 eV. The atoms then move, by 3.2 amu^½ Å in mass-weighted distance, and give 1.83 eV to phonons, so the emission peaks at 1.97 eV. Of that relaxation, 0.36 eV is the correction for the cell's size, mostly for the ions' polarisation beyond it. The motion and its forces are only those within the cell. By the forces that set off that motion, the phonons' mean energy is 50 meV, and so the Huang–Rhys factor is 37. That makes the band 0.71 eV wide at half its height in the cold, and 0.83 eV at 300 K. The two states' parabolas cross 0.53 eV up, which is the classical barrier to capture without light. Any error in HSE06's gap passes into these energies. This capture is at the level (−1/−2), 3.80 eV above the valence-band top and 3.08 eV below the conduction-band bottom. That isn't among the levels above, since the state at a charge of −1 misses being stable by 0.10 eV where it comes nearest. In that state, with one unpaired electron and 83% of the atoms' spin on two O, it has 2 Al at 1.88 to 2.00 Å, 2 O at 1.91 to 2.20 Å and 2 Ga at 1.93 to 2.24 Å, and one O atom has moved 0.9 Å away from it. Stiff modes rule the phonons' mean energy, so the Huang–Rhys factor is a lower bound. The hole is taken from its band's edge, though by this method it first traps itself in this crystal, by 0.88 eV, which would lower the zero-phonon line by as much. In our tests in GaN, this method's emission peaks were 0.15 to 0.9 eV too low.", "O₂ is taken as no richer than at 1000 K and 1 bar, and all else is at 0 K. With the Fermi level less than 0.53 eV below the conduction-band bottom its energy is below zero, so it would form until it had pushed the Fermi level back.", "The level (+2/+1) lies inside r²SCAN's own valence band, and would leave the gap if it moved with that edge to HSE06's. By this method, the last hole at a charge of +2 is bound hardly more deeply, if at all, than one that traps itself in the perfect crystal, which gains 0.88 eV with its self-interaction avoided. So it may belong or pass to the host, and that charge may not be stable. Each charge's spin was chosen in PBEsol, at a k-point that splits degenerate levels, so a higher one may be the true one. Only its likeliest places were calculated, so a lower one may have been missed. Only the nearest neighbours are listed, so longer bonds may be left out. HSE06 often makes so wide a gap too narrow, by a few tenths of an eV or, in the widest, by over 2 eV, so levels may lie further from one edge or both than is given, and one just inside the true gap may be missed. The edges' error also passes into the formation energies of charged states, and of those with a shallow or localised carrier."]}, "run_times": {"this_property": ["Our DFT code, r²SCAN single point (20 atoms, 50 k-points): 4 s on 4 vCPUs (AMD EPYC 9R45).", "Our DFT code, HSE06 single point with band energies (20 atoms, 32 k-points, bands at 1 k-point): 32 s on 16 vCPUs (AMD EPYC).", "Our DFT code, r²SCAN single point with band energies (20 atoms, 108 k-points, bands at 4 k-points): 10 s on 4 vCPUs (AMD EPYC).", "Our DFT code, r²SCAN DFPT Γ-point phonons, permittivity and Born charges with their ground state (20 atoms, 50 k-points, 50-point k-mesh for the density and further k-points of its own for the field's response): 23 s on 16 vCPUs (AMD EPYC).", "pydefect, finite-size charge corrections, 18 runs: 2 s each on 4 vCPUs, summing to 36 s.", "Its runs, timed or not, include those on the perfect crystal, and any on an element, but not those behind its hull of competing phases."]}}